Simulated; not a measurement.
{"formula": "BaAg2SiSeS3", "space_group": "P1", "property": "Raman spectrum", "method": {"name": "harmonic modes at Γ, from force constants, Born charges and Raman tensors by perturbation theory in r²SCAN, with Placzek's formula for a powder's areas at 532 nm and 300 K, off resonance", "program": "The DFT code, with our own scripts for the modes, their symmetries and their areas", "known_error": "In our tests on 40 insulators, half of 110 measured Raman lines were met within 1.4%, and nine in ten within 7%; the line of largest area was the one that is measured strongest in 8 of 10 crystals (whose spectra we took from memory), and no efficiency was set against a measured one."}, "notes": ["Strongest means of largest area. Widths aren't calculated, and a narrow line may stand taller.", "Only a few kinds of bond are examined in naming a mode's motion, so it may also stretch others.", "Stability away from Γ wasn't calculated.", "The remaining notes are on the crystal's structure and ground state.", "r²SCAN puts Cu's and Ag's filled d levels too high, so such a compound's gap is typically 0.6 to 1.1 eV too narrow, and can close."], "caution": "Some of these results are doubtful; see the notes after them.", "values": {"lines_allowed_by_symmetry": 21, "strongest_line_cm-1": 338, "strongest_line_percent_of_area": 28, "strongest_line_efficiency_1e-9_per_cm_per_sr": 650, "total_efficiency_1e-9_per_cm_per_sr": 2300, "lines": [{"frequency_cm-1": 40, "symmetry": "A", "area_percent_of_strongest": null, "kinetic_energy_and_motion": "Ag 99%"}, {"frequency_cm-1": 43, "symmetry": "A", "area_percent_of_strongest": null, "kinetic_energy_and_motion": "Ag 65%, Ba 21%"}, {"frequency_cm-1": 51, "symmetry": "A", "area_percent_of_strongest": 39, "kinetic_energy_and_motion": "Ag 45%, Ba 33%"}, {"frequency_cm-1": 52, "symmetry": "A", "area_percent_of_strongest": 17, "kinetic_energy_and_motion": "Ag 53%, Ba 32%"}, {"frequency_cm-1": 58, "symmetry": "A", "area_percent_of_strongest": 58, "kinetic_energy_and_motion": "Ag 58%, Ba 23%"}, {"frequency_cm-1": 75, "symmetry": "A", "area_percent_of_strongest": 8, "kinetic_energy_and_motion": "Ag 55%, Ba 17%"}, {"frequency_cm-1": 105, "symmetry": "A", "area_percent_of_strongest": 4, "kinetic_energy_and_motion": "Ba 28%, Ag 25%, Se 24%"}, {"frequency_cm-1": 118, "symmetry": "A", "area_percent_of_strongest": 2, "kinetic_energy_and_motion": "Ba 43%, Se 22%, S 19%"}, {"frequency_cm-1": 125, "symmetry": "A", "area_percent_of_strongest": 1, "kinetic_energy_and_motion": "S 42%, Se 28%, Ba 17%"}, {"frequency_cm-1": 149, "symmetry": "A", "area_percent_of_strongest": 3, "kinetic_energy_and_motion": "S 66%"}, {"frequency_cm-1": 166, "symmetry": "A", "area_percent_of_strongest": 8, "kinetic_energy_and_motion": "S 50%, Se 36%"}, {"frequency_cm-1": 178, "symmetry": "A", "area_percent_of_strongest": 6, "kinetic_energy_and_motion": "S 50%, Se 32%, Ag 17%"}, {"frequency_cm-1": 189, "symmetry": "A", "area_percent_of_strongest": 7, "kinetic_energy_and_motion": "S 59%, Si 16%"}, {"frequency_cm-1": 218, "symmetry": "A", "area_percent_of_strongest": 30, "kinetic_energy_and_motion": "S 91%"}, {"frequency_cm-1": 235, "symmetry": "A", "area_percent_of_strongest": 26, "kinetic_energy_and_motion": "S 73%, Se 16%"}, {"frequency_cm-1": 262, "symmetry": "A", "area_percent_of_strongest": 22, "kinetic_energy_and_motion": "S 82%"}, {"frequency_cm-1": 280, "symmetry": "A", "area_percent_of_strongest": 17, "kinetic_energy_and_motion": "S 80%"}, {"frequency_cm-1": 338, "symmetry": "A", "area_percent_of_strongest": 100, "kinetic_energy_and_motion": "S 57%, Si 27%, Se 15%"}, {"frequency_cm-1": 445, "symmetry": "A", "area_percent_of_strongest": 10, "kinetic_energy_and_motion": "Si 56%, S 41%; stretches Si–S"}, {"frequency_cm-1": 497, "symmetry": "A", "area_percent_of_strongest": 1, "kinetic_energy_and_motion": "Si 62%, S 38%; stretches Si–S"}, {"frequency_cm-1": 510, "symmetry": "A", "area_percent_of_strongest": 2, "kinetic_energy_and_motion": "Si 62%, S 38%; stretches Si–S"}], "optical_modes_by_where_symmetry_allows_them": {"Raman and infrared": "21A"}, "mean_electronic_permittivity": 5.81}, "structure": {"cell": {"a": 6.281, "b": 6.321, "c": 6.324, "alpha": 112.42, "beta": 115.09, "gamma": 100.22}, "sites": [["Ag", "1a", 0, 0, 0], ["Ag", "1a", 0.4065, 0.3794, 0.0031], ["Ba", "1a", 0.1975, 0.6912, 0.4895], ["Si", "1a", 0.7175, 0.2086, 0.5144], ["Se", "1a", 0.3735, 0.8588, 0.1276], ["S", "1a", 0.0491, 0.1761, 0.514], ["S", "1a", 0.6756, 0.5319, 0.5027], ["S", "1a", 0.7337, 0.2253, 0.8648]], "relaxed_in": "r²SCAN", "starting_structure": "a calculated one from the Open Quantum Materials Database"}, "ground_state": {"method": "r²SCAN", "program": "dft", "energy_above_hull_meV_per_atom": 6, "magnetic_order": "none"}, "notes_on_the_results": {"notes": ["Its lines under 50 cm⁻¹ aren't counted among the strongest, in the shares or in the efficiencies. They lie close to the laser's own line, and their areas go nearly as the inverse square of an unsure frequency. As calculated, and in percent of the strongest line above 50 cm⁻¹, those areas are 127 at 40 and 65 at 43 cm⁻¹.", "In the vibration at 338 cm⁻¹, with the largest move of an atom taken as 0.1 Å, the first-order changes of length include +0.04 to +0.05 Å for Si–S (2.13 to 2.14 Å long), +0.14 Å for Si–Se (2.29 Å long), −0.04 to −0.01 Å for Ag–S (2.47 to 2.86 Å long, and changing most at 2.52), −0.02 to −0.01 Å for Ag–Se (2.58 to 2.90 Å long, and changing most at 2.90), −0.05 to +0.01 Å for Ba–S (3.30 to 3.38 Å long, and changing most at 3.31) and −0.03 to 0.00 Å for Ba–Se (3.34 Å long).", "For the three strongest lines above 50 cm⁻¹, the sites with at least 15% of the kinetic energy are: Si (27%), S2 (21%), S1 (18%), S3 (18%) and Se (15%) in the A line at 338 cm⁻¹; Ag2 (53%) and Ba (23%) in the A line at 58 cm⁻¹; Ag1 (36%) and Ba (33%) in the A line at 51 cm⁻¹. An element's sites are numbered in the structure's order.", "With a least direct gap of only 1.52 eV in r²SCAN, the Raman strengths are rough, and in our test a gap of 1.2 eV gave ZnO the wrong strongest line. They grow fast as a gap narrows, so any error in the gap shows in them, and a laser of 2.33 eV that is near the real gap, or above it, gives other strengths, by resonance.", "Polar modes are given at their transverse frequencies, with only the Raman area that is scattered within about 15 cm⁻¹ of those. Their longitudinal and oblique waves scatter at other frequencies, up to 534 cm⁻¹, and are left out of the lines, the total and the shares."]}, "run_times": {"this_property": ["r²SCAN DFPT Γ-point phonons, permittivity and Born charges with their ground state (8 atoms, 96 k-points, further k-points of its own for the field's response): 66 s on 16 vCPUs (Intel Xeon).", "r²SCAN DFPT Raman tensors and χ⁽²⁾ with their ground state (8 atoms, 4×4×4 k-mesh, 6×6×6 k-mesh for the density and further k-points of its own for the field's response): 7.5 min on 16 vCPUs (Intel Xeon).", "Together these used 2.3 vCPU-hours."]}}